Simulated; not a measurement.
{"formula": "Fe3Ni4Pd", "space_group": "Pmma", "property": "plasma frequency and Fermi velocity", "method": {"name": "r²SCAN", "program": "The DFT code and BoltzTraP2 26.3.1", "known_error": "In our tests on 28 metals, its plasma frequencies missed the measured ones by 13% in the median and were mostly too high, most of all in the magnets Fe and FeSn, at 1.7 and 2.6 times the measured."}, "notes": ["BoltzTraP2 interpolated the bands from 3432 irreducible k-points. The sums over the Fermi surface are at 300 K, without spin–orbit coupling. The plasma frequency is Drude's, unscreened. All electrons are taken to have one mean free path λ, which isn't calculated. Correlations that make electrons heavier are left out.", "These are the figures of the magnetic order that is given, and can change much with that order.", "The remaining notes are on the crystal's structure and ground state.", "r²SCAN puts the magnetic metals Cr, Fe and Co too low in energy beside many of their compounds, so one that has been made can seem unstable, most of all where that element is among its competing phases.", "r²SCAN can give a metal moments that are too large, or that the real one lacks, and can choose the wrong order."], "structure": {"cell": {"a": 8.28, "b": 5.124, "c": 4.389}, "sites": [["Fe", "2a", 0, 0, 0], ["Fe", "2e", 0.25, 0, 0.3359], ["Fe", "2f", 0.25, 0.5, 0.3433], ["Ni", "4h", 0, 0.2413, 0.5], ["Ni", "4k", 0.25, 0.249, 0.8285], ["Pd", "2b", 0, 0.5, 0]], "relaxed_in": "r²SCAN", "starting_structure": "a calculated one from the Alexandria database"}, "values": {"plasma_frequency_eV": 5.22, "rms_fermi_velocity_1e5_m_per_s": 5.23, "resistivity_times_mean_free_path_1e-16_ohm_m2": 13.4, "lowest_plasma_frequency_eV": 5.03, "highest_plasma_frequency_eV": 5.52, "resistivity_times_mean_free_path_along_best_axis_1e-16_ohm_m2": 11.2, "resistivity_times_mean_free_path_along_worst_axis_1e-16_ohm_m2": 15.2, "spin_polarisation_of_current_percent": 86}, "ground_state": {"method": "r²SCAN", "program": "dft", "energy_above_hull_meV_per_atom": 57, "magnetic_order": "ferromagnetic"}, "notes_on_the_results": {"notes": ["The plasma frequency is 5.52 eV along b, 5.10 along c and 5.03 along a, with a root mean square of 5.22.", "The resistivity times λ is 11.2 × 10⁻¹⁶ Ω m² along b, 14.3 along a and 15.2 along c, with a harmonic mean of 13.4.", "The mean plasma frequency is 5.03 eV for the majority spin and 1.41 eV for the minority spin, which add in squares. In these sums the two spins have 0.14 and 0.31 states per eV and atom, with root-mean-square velocities of 9.06 and 1.69 × 10⁵ m/s. With one relaxation time, the current's spin polarisation is 86%, in favour of the majority spin."]}, "run_times": {"this_property": ["r²SCAN single point with band energies, 33 runs (16 atoms, 448 k-points, spin-polarised): from 36 s (bands at 209 k-points) to 2.5 min (bands at 229 k-points) on 16 vCPUs, summing to 47 min.", "BoltzTraP2, band interpolation and Boltzmann transport, 4 runs (16 atoms, 22 bands): from 32 s (80 irreducible k-points) to 43 s (1,254 irreducible k-points) on 4 vCPUs (Intel Xeon), summing to 2.5 min.", "BoltzTraP2, band interpolation and Boltzmann transport (16 atoms, 22 bands, 3,432 irreducible k-points): 78 s on 32 vCPUs (Intel Xeon).", "Together these used 13 vCPU-hours."]}}